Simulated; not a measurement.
{"material": "amorphous SiO₂/largely crystalline HfO₂ with an oxide layer of 50% B and 50% Zr", "family": "dipole layers between amorphous silica and largely crystalline hafnia", "design": {"dopant": "B", "codopant": "Zr", "share": 50}, "added_cations_1e14_per_cm2": {"B": 3.63, "Zr": 3.63}, "method": "Learned potentials made this structure. NEP89 quenched the two films, and PET-MAD relaxed them, and then, with every mass set to 25 u, melted the middle of the stack at 5000 K, held it at 3200 K for 4.5 ps, cooled it to 1400 K in 9 ps and then to 100 K, and relaxed it. r²SCAN at 500 eV (PAW, Γ point, dipole correction) then relaxed it for up to 12 steps, towards 0.12 eV/Å. Atoms tagged 0 stayed where the potentials put them, and those tagged 2 moved as one body. The undoped stacks' and crystalline oxides' values were calculated beforehand in the DFT code, with the same PAW files. A threshold shift is the vacuum step of a blank, which is the same stack with a layer of HfO₂, less this stack's.", "check_against_measurements": "This method missed its check: for six elements, differences between mean shifts were 0.32 V off, where 0.25 was allowed and predicting no change gives 0.44. That supports a large change's direction, and not its size. The other quantities are unchecked. No measured shift was compared for B. No measured shift was compared for Zr.", "limits": "There is no silicon channel, gate metal or fixed charge, and the layer was put at the interface by hand. The potentials have no explicit long-range electrostatics. PET-MAD's energies favour large dipoles more than r²SCAN's do, so it probably exaggerates differences between layers. The slab's free faces can set its gap. The melt's height is fixed by an assumed volume for each oxide, which the added thickness mostly repeats.", "note": "This is one small glass. Its step scatters from glass to glass by 0.6 to 1.2 V, depending on the layer, so only the mean of many is a prediction. A state's shares are as the DFT code divides it among the atoms, and another division would give other shares.", "zero_of_the_shifts": "The blank only adds HfO₂ to HfO₂, which should shift nothing, yet its vacuum step lies 0.26 ± 0.05 V from that of the stack with no layer, for an unknown cause. So the zero of these shifts is unsure by about that much, and those from the blank were mostly more negative than the measured ones. This layer's mean shift is negative from the blank and positive from the stack with no layer, so the calculation doesn't show which way it moves a threshold.", "threshold_shift_of_all_cells_V": {"mean": -0.126, "standard_error": 0.064, "cells": 127, "mean_from_the_stack_with_no_layer": 0.138}, "r2SCAN": {"vacuum_step_hafnia_less_silica_eV": -1.106, "slab_gap_eV": 4.269, "highest_filled_state_shares": {"O": 0.95, "Si": 0.01, "Hf": 0.03, "B": 0.01, "Zr": 0.01}, "lowest_empty_state_shares": {"O": 0.37, "Si": 0.01, "Hf": 0.27, "B": 0.0, "Zr": 0.35}, "threshold_shift_V": -0.67, "largest_force_left_eV_per_angstrom": 0.08, "dopants": {"B": {"effective_coordination_number": 2.96, "oxygen_bond_angstrom": 1.377, "share_of_its_oxygens_on_Si": 0.18, "share_of_its_oxygens_on_Hf": 0.64}, "Zr": {"effective_coordination_number": 5.19, "oxygen_bond_angstrom": 2.098, "share_of_its_oxygens_on_Si": 0.41, "share_of_its_oxygens_on_Hf": 0.41}}, "Si_O_Si_bridges": 42, "oxygens_on_one_Si": 12, "O_O_bonds": 0}, "structure_from_the_learned_potentials": {"cell_angstrom": [10.5, 10.5, 29.0], "elements": "O O Si O Si Si Si O O O O Si O O O O O O O Si O Si O Si O Si Si O O Si O Si O O O O O Si O O Si O Si Si O O Si O O O O Si Si O O O Si O Si O O O O O O O O Si O Si Si O O O O O Hf O O Hf Hf Hf O O Hf O O O O O Hf O O Hf Hf Hf Hf O O O O O Hf O Hf O O O Hf O O O O O O O Hf Hf Hf Hf Hf O Hf Hf O O O O O O Hf O O Hf O O O Hf O O Hf O O O B O B O O O O O O B Zr O O Zr O O B Zr Zr O O O", "tags": "1010111001001001011010101001001001000011101110100000010011100111011000101121211111112112222112121211112112212112222211111121211111112111122111111111111111111111111111", "positions_angstrom": [[5.054, 8.793, 17.901], [4.858, 1.587, 7.494], [4.831, 6.643, 9.38], [4.294, 5.002, 6.572], [1.528, 2.13, 10.545], [7.368, 10.134, 14.531], [4.486, 7.299, 14.785], [9.667, 4.363, 5.976], [8.791, 8.791, 8.12], [3.894, 5.543, 10.156], [9.619, 6.216, 7.64], [8.195, 3.984, 6.597], [3.075, 7.468, 11.68], [8.882, 0.385, 5.025], [7.023, 5.058, 6.241], [0.333, 2.903, 9.612], [2.601, 3.229, 5.76], [2.908, 1.526, 9.848], [0.611, 0.554, 13.858], [2.325, 1.642, 5.861], [7.76, 5.731, 14.546], [7.65, 1.052, 5.871], [4.59, 9.661, 11.873], [9.894, 7.629, 8.376], [5.457, 7.55, 10.581], [5.708, 5.776, 6.829], [1.197, 8.036, 6.1], [1.307, 5.587, 10.931], [0.794, 8.129, 7.698], [0.125, 5.529, 6.546], [6.617, 0.573, 10.85], [8.999, 10.402, 8.125], [2.305, 1.253, 7.464], [7.751, 2.826, 15.516], [0.942, 1.291, 5.118], [7.701, 0.554, 7.423], [5.988, 5.991, 8.416], [3.509, 1.893, 8.371], [8.864, 0.671, 12.229], [9.983, 6.161, 12.516], [4.591, 8.051, 11.889], [0.524, 9.231, 5.248], [8.163, 1.032, 10.808], [5.547, 0.455, 12.076], [2.057, 2.979, 11.839], [8.339, 3.732, 8.194], [2.858, 5.88, 11.37], [3.242, 3.494, 8.381], [4.696, 9.592, 6.937], [5.389, 7.23, 6.167], [7.774, 2.646, 5.818], [4.857, 0.524, 6.236], [4.173, 8.086, 6.845], [9.347, 4.965, 10.27], [3.883, 7.493, 8.338], [3.593, 0.827, 5.252], [9.265, 3.517, 9.574], [7.857, 8.653, 14.207], [10.256, 6.122, 10.911], [1.544, 5.079, 7.206], [6.196, 0.616, 5.338], [0.723, 0.918, 11.263], [2.992, 4.994, 12.716], [10.064, 7.427, 9.987], [0.556, 6.672, 5.479], [9.029, 0.311, 9.658], [5.586, 6.68, 15.878], [10.387, 0.167, 5.605], [2.803, 8.039, 5.984], [2.924, 4.26, 6.976], [10.339, 1.251, 12.587], [10.269, 0.291, 7.215], [5.006, 2.735, 20.725], [8.529, 1.16, 21.12], [6.055, 4.572, 22.151], [5.766, 4.489, 17.34], [1.78, 6.318, 23.128], [2.785, 8.187, 19.498], [6.361, 0.25, 13.439], [1.828, 6.6, 18.668], [6.671, 4.445, 15.467], [4.258, 10.49, 15.974], [4.799, 3.937, 14.792], [8.438, 8.029, 21.166], [9.465, 1.069, 22.906], [7.172, 2.927, 19.478], [2.992, 1.133, 19.496], [6.053, 1.071, 22.158], [8.251, 2.819, 23.253], [3.11, 8.07, 23.089], [6.943, 6.324, 21.533], [10.288, 9.677, 19.304], [0.768, 1.195, 18.147], [1.78, 9.815, 23.132], [3.954, 8.065, 21.227], [6.944, 2.82, 21.533], [1.813, 2.858, 19.149], [8.249, 6.314, 23.248], [3.233, 6.28, 14.951], [10.135, 2.891, 19.43], [7.421, 6.424, 19.387], [9.561, 4.903, 17.189], [9.467, 4.57, 22.893], [10.257, 6.779, 19.156], [6.667, 10.118, 17.82], [3.106, 1.067, 23.079], [0.028, 2.812, 22.19], [1.12, 4.802, 19.417], [6.943, 9.821, 21.536], [8.532, 4.665, 21.089], [2.639, 6.269, 21.25], [8.249, 9.815, 23.259], [0.028, 6.317, 22.192], [0.027, 9.815, 22.201], [6.053, 8.071, 22.16], [0.74, 4.565, 23.966], [3.99, 4.613, 21.221], [3.995, 0.978, 21.289], [8.793, 8.108, 19.155], [1.44, 1.573, 16.062], [5.38, 2.946, 18.622], [8.294, 2.612, 10.502], [9.465, 8.07, 22.902], [9.56, 4.808, 19.226], [3.108, 4.571, 23.078], [1.292, 8.332, 17.516], [7.585, 9.862, 19.623], [2.507, 9.858, 21.268], [8.238, 0.86, 17.607], [5.039, 6.367, 20.472], [5.738, 6.971, 17.915], [5.002, 9.802, 20.683], [0.74, 1.07, 23.975], [9.347, 1.032, 19.153], [3.683, 6.246, 17.779], [7.528, 8.21, 17.585], [1.359, 5.535, 16.847], [1.779, 2.816, 23.126], [0.739, 8.064, 23.973], [2.492, 2.922, 21.24], [1.871, 9.958, 18.893], [5.264, 1.194, 17.649], [10.007, 7.679, 16.1], [3.669, 4.009, 19.183], [8.779, 1.894, 15.501], [0.013, 8.697, 13.626], [0.374, 9.744, 14.322], [10.065, 2.187, 15.864], [8.57, 0.65, 14.907], [6.34, 10.124, 15.811], [2.673, 0.066, 17.092], [0.661, 9.735, 15.701], [5.127, 7.376, 13.272], [0.079, 5.239, 16.337], [9.192, 7.154, 14.293], [3.333, 1.321, 14.83], [3.961, 8.788, 15.096], [3.576, 2.953, 13.404], [1.931, 3.45, 14.652], [10.457, 5.304, 14.946], [0.484, 8.537, 16.431], [0.811, 4.413, 13.254], [3.323, 4.862, 16.314], [10.177, 2.844, 12.915], [4.72, 1.822, 12.265], [2.419, 3.011, 17.15]]}, "structure_after_r2SCAN": {"cell_angstrom": [10.5, 10.5, 29.0], "elements": "O O Si O Si Si Si O O O O Si O O O O O O O Si O Si O Si O Si Si O O Si O Si O O O O O Si O O Si O Si Si O O Si O O O O Si Si O O O Si O Si O O O O O O O O Si O Si Si O O O O O Hf O O Hf Hf Hf O O Hf O O O O O Hf O O Hf Hf Hf Hf O O O O O Hf O Hf O O O Hf O O O O O O O Hf Hf Hf Hf Hf O Hf Hf O O O O O O Hf O O Hf O O O Hf O O Hf O O O B O B O O O O O O B Zr O O Zr O O B Zr Zr O O O", "tags": "1010111001001001011010101001001001000011101110100000010011100111011000101121211111112112222112121211112112212112222211111121211111112111122111111111111111111111111111", "positions_angstrom": [[5.152, 8.999, 17.835], [4.858, 1.587, 7.494], [4.858, 6.68, 9.376], [4.294, 5.002, 6.572], [1.565, 2.208, 10.515], [7.451, 10.335, 14.439], [4.555, 7.496, 14.718], [9.667, 4.363, 5.976], [8.791, 8.791, 8.12], [3.94, 5.59, 10.178], [9.619, 6.216, 7.64], [8.195, 3.984, 6.597], [3.114, 7.582, 11.612], [8.882, 0.385, 5.025], [7.023, 5.058, 6.241], [0.379, 2.957, 9.549], [2.601, 3.229, 5.76], [2.93, 1.534, 9.849], [0.691, 0.702, 13.819], [2.325, 1.642, 5.861], [7.842, 5.948, 14.486], [7.65, 1.052, 5.871], [4.62, 9.789, 11.798], [9.894, 7.629, 8.376], [5.491, 7.642, 10.525], [5.708, 5.776, 6.829], [1.197, 8.036, 6.1], [1.339, 5.691, 10.894], [0.794, 8.129, 7.698], [0.125, 5.529, 6.546], [6.659, 0.649, 10.792], [8.999, 10.402, 8.125], [2.305, 1.253, 7.464], [7.821, 3.052, 15.457], [0.942, 1.291, 5.118], [7.701, 0.554, 7.423], [5.988, 5.991, 8.416], [3.509, 1.893, 8.371], [8.91, 0.718, 12.208], [9.996, 6.259, 12.476], [4.627, 8.178, 11.818], [0.524, 9.231, 5.248], [8.212, 1.077, 10.788], [5.572, 0.588, 12.006], [2.094, 3.102, 11.773], [8.339, 3.732, 8.194], [2.882, 5.991, 11.349], [3.242, 3.494, 8.381], [4.696, 9.592, 6.937], [5.389, 7.23, 6.167], [7.774, 2.646, 5.818], [4.857, 0.524, 6.236], [4.173, 8.086, 6.845], [9.399, 5.002, 10.243], [3.883, 7.493, 8.338], [3.593, 0.827, 5.252], [9.308, 3.552, 9.55], [7.985, 8.869, 14.107], [10.276, 6.179, 10.887], [1.544, 5.079, 7.206], [6.196, 0.616, 5.338], [0.744, 1.02, 11.24], [2.994, 5.13, 12.708], [10.061, 7.484, 9.981], [0.556, 6.672, 5.479], [9.068, 0.341, 9.643], [5.656, 6.88, 15.803], [10.387, 0.167, 5.605], [2.803, 8.039, 5.984], [2.924, 4.26, 6.976], [10.364, 1.36, 12.561], [10.269, 0.291, 7.215], [5.125, 2.988, 20.607], [8.636, 1.394, 21.005], [6.169, 4.82, 22.032], [5.9, 4.726, 17.265], [1.894, 6.566, 23.009], [2.907, 8.428, 19.404], [6.378, 0.41, 13.379], [1.949, 6.808, 18.646], [6.736, 4.663, 15.377], [4.375, 10.713, 15.868], [4.857, 4.127, 14.714], [8.555, 8.266, 21.048], [9.579, 1.318, 22.786], [7.279, 3.147, 19.359], [3.106, 1.358, 19.375], [6.167, 1.32, 22.039], [8.365, 3.068, 23.133], [3.224, 8.318, 22.97], [7.057, 6.572, 21.414], [10.398, 9.878, 19.186], [0.876, 1.385, 18.028], [1.894, 10.064, 23.012], [4.078, 8.323, 21.115], [7.058, 3.069, 21.414], [1.927, 3.064, 19.031], [8.363, 6.562, 23.129], [3.29, 6.496, 14.886], [10.243, 3.078, 19.313], [7.514, 6.66, 19.295], [9.645, 5.111, 17.112], [9.581, 4.818, 22.774], [10.367, 6.974, 19.078], [6.765, 10.318, 17.733], [3.22, 1.316, 22.96], [0.142, 3.06, 22.07], [1.227, 4.99, 19.357], [7.057, 10.07, 21.417], [8.636, 4.891, 20.976], [2.732, 6.508, 21.108], [8.363, 10.064, 23.139], [0.142, 6.565, 22.073], [0.141, 10.064, 22.082], [6.167, 8.32, 22.04], [0.854, 4.813, 23.846], [4.103, 4.849, 21.102], [4.107, 1.235, 21.178], [8.916, 8.312, 19.035], [1.515, 1.76, 15.962], [5.491, 3.16, 18.502], [8.368, 2.655, 10.508], [9.579, 8.318, 22.782], [9.683, 4.996, 19.132], [3.222, 4.82, 22.958], [1.411, 8.511, 17.449], [7.728, 10.096, 19.512], [2.638, 10.106, 21.163], [8.338, 1.068, 17.486], [5.141, 6.613, 20.347], [5.831, 7.179, 17.849], [5.128, 10.058, 20.555], [0.854, 1.318, 23.856], [9.448, 1.225, 19.03], [3.776, 6.457, 17.703], [7.627, 8.428, 17.485], [1.446, 5.743, 16.802], [1.893, 3.065, 23.007], [0.853, 8.312, 23.854], [2.623, 3.148, 21.128], [1.992, 10.171, 18.77], [5.38, 1.416, 17.521], [10.09, 7.843, 16.072], [3.777, 4.222, 19.053], [8.845, 2.111, 15.439], [0.164, 8.828, 13.578], [0.487, 9.887, 14.28], [10.14, 2.384, 15.788], [8.618, 0.891, 14.801], [6.454, 10.293, 15.736], [2.792, 0.264, 16.976], [0.733, 9.899, 15.659], [5.182, 7.522, 13.198], [0.176, 5.452, 16.278], [9.283, 7.342, 14.239], [3.424, 1.507, 14.716], [4.074, 9.0, 15.01], [3.651, 3.11, 13.335], [1.976, 3.569, 14.57], [10.562, 5.49, 14.889], [0.58, 8.697, 16.384], [0.835, 4.522, 13.215], [3.39, 5.085, 16.252], [10.192, 2.951, 12.866], [4.763, 1.971, 12.156], [2.508, 3.213, 17.041]]}, "run_times": ["melt and quench of 2 cells with the learned potential PET-MAD, 64 runs (166 atoms): 2,030 to 6,661 s each on 4 vCPUs (AMD EPYC, Intel Xeon).", "r²SCAN relaxation, 127 runs (166 atoms): 93 to 760 s each on 16 vCPUs (AMD EPYC, Intel Xeon).", "HSE06 single point, 4 runs (166 atoms): 392 to 608 s each on 16 vCPUs (AMD EPYC)."]}